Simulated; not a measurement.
{"formula": "NiRh2Pd2", "space_group": "P-3m1", "property": "electric field gradients and quadrupole couplings", "method": {"name": "r²SCAN", "program": "our DFT code", "known_error": "In our tests on 74 crystals, none a known magnet or with a U, 83 quadrupole couplings lay typically 10% from the measured ones, but small ones can be far off, and in four salts with nearly degenerate d orbitals Fe's Mössbauer splittings were mostly 1.6 to 3 times too large."}, "notes": ["The gradients are for atoms at rest. Vzz is the tensor's principal value of largest size. A coupling is the size of eQVzz/h, for the isotope's tabulated quadrupole moment Q (Stone, IAEA, INDC(NDS)-0833, 2021).", "The gradient at Pd is what is left of large parts that cancel. In our repeats of gradients over 0.3 × 10²¹ V/m² that passed our other checks, our DFT code's and VASP's sizes differed by over a quarter at 3 of 36 sites of Pd and 12 of 55 of Pt.", "The gradient at Ni is less sure than the known error says. In our repeats of gradients over 0.3 × 10²¹ V/m² that passed our other checks, our DFT code's and VASP's sizes differed by over a quarter at 17 of 48 sites of Ni and 12 of 44 of Ir, against 4% of all others.", "The gradients are those of the magnetic state, whose order, uneven filling of the orbitals or slight distortion can give a site a gradient or an asymmetry that the structure's symmetry forbids. Where it makes a site's atoms differ, the largest is given. An NQR line leaves out the hyperfine field of that order, which would split it.", "The remaining notes are on the crystal's structure and ground state.", "r²SCAN can give a metal moments that are too large, or that the real one lacks, and can choose the wrong order."], "caution": "Some of these results are doubtful; see the notes after them.", "structure": {"cell": {"a": 2.713, "c": 10.888}, "sites": [["Ni", "1a", 0, 0, 0], ["Rh", "2d", "1/3", "2/3", 0.4011], ["Pd", "2d", "1/3", "2/3", 0.8099]], "relaxed_in": "r²SCAN", "starting_structure": "a calculated one from the Alexandria database"}, "values": {"sites": {"Ni": {"Vzz_1e21_V_per_m2": -1.86, "asymmetry": 0.0, "Vzz_axis": "along c", "isotope": "61Ni", "quadrupole_coupling_size_MHz": 7.3, "highest_NQR_line_MHz": 3.65}, "Rh": {"Vzz_1e21_V_per_m2": null}, "Pd": {"Vzz_1e21_V_per_m2": 4.17, "asymmetry": 0.0, "isotope": "105Pd", "quadrupole_coupling_size_MHz": 66.6, "highest_NQR_line_MHz": 20.0}}}, "ground_state": {"method": "r²SCAN", "program": "our DFT code", "energy_above_hull_meV_per_atom": 79, "magnetic_order": "ferromagnetic", "kind_of_order_is_decided_in_this_method": false}, "notes_on_the_results": {"notes": ["In 10²¹ V/m², Vzz comes out as −0.5 (asymmetry 0.00) at Rh. That isn't given as a value, since it changes much with the k-points.", "By Löwdin's projections, Ni's d orbitals hold 8.67 electrons, and dxy + dx²−y² − (dxz + dyz)/2 − dz² is +0.02, with z along the axis of Vzz. These counts move charge from anions to cations, so they compare only between sites with like neighbours, and to about 0.03 electron. A positive imbalance makes Vzz more positive, but uneven p orbitals, which aren't counted, often outweigh it.", "At Pd, a coarser mesh of k-points may change the gradient by up to a quarter, or by 0.04 × 10²¹ V/m² where it is small.", "The remaining notes are on the crystal's structure and ground state.", "The magnetic order is undecided, since the lowest states are too close to rank with confidence.", "The ground state leaves out spin–orbit coupling, which is strong on Rh, and can change or remove the moments, and with them the order and any gap."]}, "run_times": {"this_property": ["Our DFT code, r²SCAN single point with electric field gradients, 2 runs (5 atoms, spin-polarised): 21 s (3,174 k-points) and 1.9 min (7,200 k-points) on 16 vCPUs.", "Our DFT code, r²SCAN single point (5 atoms, 1,800 k-points, spin-polarised): 2.5 min on 4 vCPUs (Intel Xeon).", "Together these used 46 vCPU-minutes."]}}